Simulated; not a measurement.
{"formula": "PbYCuS3", "space_group": "Pnma", "property": "electric field gradients and quadrupole couplings", "method": {"name": "r²SCAN", "program": "dft", "known_error": "In our tests on 74 crystals, 83 quadrupole couplings of various elements lay typically 10% from the measured ones, and within 25% four times in five, though small ones can be far off."}, "notes": ["The gradients are for atoms at rest. Vzz is the tensor's principal value of largest size. A coupling is the size of eQVzz/h, for the isotope's tabulated quadrupole moment Q (Stone, IAEA, INDC(NDS)-0833, 2021). A site's number counts its element's sites in the structure's order.", "Spin–orbit coupling is left out, which can move the gradients at and beside Pb. In our tests it moved some heavy elements' by next to nothing, and Bi's in Bi₂Se₃ by over half.", "We haven't compared a gradient at Pb with measurement, so the known error doesn't cover it.", "The remaining notes are on the crystal's structure and ground state.", "r²SCAN puts Cu's and Ag's filled d levels too high, so such a compound's gap is typically 0.6 to 1.1 eV too narrow, and can close.", "With spin–orbit coupling a gap in r²SCAN is usually too narrow, so it needn't be nearer the real one than the gap without."], "structure": {"cell": {"a": 10.284, "b": 3.919, "c": 12.97}, "sites": [["Pb", "4c", 0.2187, 0.25, -0.0005], ["Y", "4c", 0.4801, 0.25, 0.2399], ["Cu", "4c", 0.2672, 0.25, 0.7213], ["S", "4c", 0.0947, 0.25, 0.6082], ["S", "4c", 0.2347, 0.25, 0.3256], ["S", "4c", 0.4532, 0.25, 0.6189]], "relaxed_in": "r²SCAN", "starting_structure": "a calculated one from the Materials Project"}, "values": {"sites": {"Pb": {"Vzz_1e21_V_per_m2": -5.27, "asymmetry": 0.49}, "Y": {"Vzz_1e21_V_per_m2": -1.19, "asymmetry": 0.46}, "Cu": {"Vzz_1e21_V_per_m2": -1.52, "asymmetry": 0.27, "Vzz_axis": "towards a neighbouring S", "isotope": "63Cu", "quadrupole_coupling_size_MHz": 8.09, "highest_NQR_line_MHz": 4.09}, "S1": {"Vzz_1e21_V_per_m2": 2.66, "asymmetry": 0.43, "isotope": "33S", "quadrupole_coupling_size_MHz": 4.46, "highest_NQR_line_MHz": 2.3}, "S2": {"Vzz_1e21_V_per_m2": -5.61, "asymmetry": 0.52, "isotope": "33S", "quadrupole_coupling_size_MHz": 9.41, "highest_NQR_line_MHz": 4.91}, "S3": {"Vzz_1e21_V_per_m2": 3.42, "asymmetry": 0.28, "isotope": "33S", "quadrupole_coupling_size_MHz": 5.74, "highest_NQR_line_MHz": 2.91}}}, "ground_state": {"method": "r²SCAN", "program": "dft", "energy_above_hull_meV_per_atom": 0, "magnetic_order": "none"}, "notes_on_the_results": {"notes": ["By Löwdin's projections, Cu's d orbitals hold 9.77 electrons, and dxy + dx²−y² − (dxz + dyz)/2 − dz² is +0.01, with z along the axis of Vzz. These counts move charge from anions to cations, so they compare only between sites with like neighbours, and to about 0.03 electron. A positive imbalance makes Vzz more positive, but uneven p orbitals, which aren't counted, often outweigh it."]}, "run_times": {"this_property": ["r²SCAN single point with electric field gradients (24 atoms, 84 k-points): 15 s on 16 vCPUs (AMD EPYC).", "r²SCAN single point (24 atoms, 84 k-points): 27 s on 16 vCPUs (AMD EPYC).", "Together these used 11 vCPU-minutes."]}}